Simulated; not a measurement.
{"formula": "W2Ni3Si", "space_group": "P6_3/mmc", "property": "magnetic ground state among collinear orders", "method": {"name": "r²SCAN", "program": "dft", "known_error": "On metals of V to Ni other than oxides and halides in our tests, it told rightly whether a magnet has a net moment or is an antiferromagnet in 82 of 96, made strong magnets' net moments 14% too large on average, and gave moments to 13 of 22 that have no magnetic order. Its competing phases and elements may have used any of our builds. Put on one zero, their energies agreed within 0.13 meV per atom in nine of ten, but about one magnetic run in fifty ended in another state."}, "notes": ["The moments are spins alone, and a site's is that within a sphere whose radius is about 0.4 of its atom's shortest bond.", "The values with spin–orbit coupling rest on a further run, with no atom moved and the spins started along c. All the others leave it out.", "Moments that are too large can reverse the polarisation's sign, as they do in iron.", "In our tests r²SCAN made most magnetic metals' net moments too large, a few by over half. A weak moment can be several times too large, and even a large one may not be real."], "caution": "Some of these results are doubtful; see the notes after them.", "structure": {"cell": {"a": 4.722, "c": 7.471}, "sites": [["W", "4f", "1/3", "2/3", 0.0654], ["Ni", "6h", 0.8304, 0.6608, 0.25], ["Si", "2a", 0, 0, 0]], "relaxed_in": "r²SCAN", "starting_structure": "a calculated one from the Materials Project"}, "values": {"magnetic_order": "ferromagnetic", "kind_of_order_is_decided_in_this_method": false, "net_moment_μB_per_formula_unit": 1.55, "magnetisation_T": 0.25, "site_moments_μB": {"W": 0.12, "Ni": 0.46}, "spin_polarisation_at_fermi_level_percent": -14, "with_spin_orbit": {"sizes_of_spin_moments_μB": {"Ni": 0.44}, "net_spin_moment_μB_per_formula_unit": 1.45}, "without_it_on_the_same_k_points": {"sizes_of_spin_moments_μB": {"Ni": 0.44}, "net_spin_moment_μB_per_formula_unit": 1.49}, "list_of_orders": [{"order": "spins opposed in half of the Ni–Ni pairs at 3.98 Å and none at 4.09 Å", "energy_meV_per_magnetic_atom": -0.4}, {"order": "parallel spins", "energy_meV_per_magnetic_atom": 0}, {"order": "spins opposed in all of the Ni–Ni pairs at 3.98 Å and none at 4.09 Å", "energy_meV_per_magnetic_atom": 4.8}, {"order": "spins opposed in half of the Ni–Ni pairs at 3.98 Å and all at 4.09 Å (0.3 μB on only 2/3 of the Ni)", "energy_meV_per_magnetic_atom": 15.7}]}, "ground_state": {"method": "r²SCAN", "program": "dft", "energy_above_hull_meV_per_atom": 7}, "notes_on_the_results": {"notes": ["By their coarse meshes of k-points, the list's energies can be several meV off.", "The polarisation is averaged over about 0.1 eV, and is negative since it favours the minority spin.", "The crystal lies 7 meV per atom above another structure of this formula, one from our own calculations in space group R-3m.", "The magnetic order is undecided, since the lowest states are too close to rank with confidence. One of them has opposed spins and no net moment, and the values are for another. DFT often gives a metal weak moments that the real one lacks, so this one's may not be real.", "No state is clearly lower than this one, of those found from 15 collinear starts. The list's distances and energies, per Ni, are from rougher runs with fewer k-points, on the structure relaxed from parallel spins. With the two compared states relaxed and with the full k-points, the best other state lies 0.3 meV per Ni lower. That is so slight that parallel spins are shown by convention. The list leaves out further states, from +16.4 up."]}}